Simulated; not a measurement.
{"formula": "NiGa2Se4", "space_group": "P-3m1", "property": "one free layer's structure and bands, and the energy to peel it off the crystal", "method": {"name": "r²SCAN+rVV10, with HSE06 for the gap that is marked so", "program": "dft", "known_error": "Layers with moments or a Hubbard U are all but untested against measurement, and in our tests of r²SCAN+rVV10 on others its exfoliation energies lay within the wide scatter of measurements for three crystals and 35% under the one measurement for a fourth, the gaps of 11 monolayers were on average a fifth narrower than tunnelling spectra give on a substrate (which itself narrows them), and the ionisation energies of three dichalcogenides were within 0.15 eV of the usual values on a substrate, so that with the narrow gaps their affinities came out 0.4 to 0.6 eV too large, while wide-gap BN's ionisation energy was 1.5 eV too small. Those tests were all without HSE06."}, "notes": ["The gap is called direct or indirect in the zone of the layer's magnetic cell.", "Here k is in the reciprocal vectors of the layer's cell.", "The layer's values leave out spin–orbit coupling.", "The free layer keeps the order of spins that it has within the crystal, and no other was tried.", "The crystal's spins or orbitals distort it. The bulk structure given here averages that out, but the layer keeps it, and its strain and contacts are counted from the distorted crystal.", "The shortest contact between the crystal's layers is Se–Se.", "The layer was relaxed with about 14 Å of vacuum between its images, keeping its symmetry, and wasn't tested for distortions or unstable vibrations. Its cell is converged to about 0.3% by its stress, with any steps made between relaxations in fixed cells.", "The space group and the ground state are the bulk crystal's, as are the sizes of the errors in the later notes, though their warnings about the method hold for the layer too.", "The remaining notes are on the crystal's structure and ground state.", "Without a U, the gap in r²SCAN+rVV10 of a compound with moments on an open d shell can be several times too narrow.", "r²SCAN+rVV10 can choose the wrong magnetic order, or give one to a crystal that really has none."], "caution": "Some of these results are doubtful; see the notes after them.", "values": {"exfoliation_energy_meV_per_Å2": 16.4, "exfoliation_energy_meV_per_atom": 29, "layer_band_gap_eV": 1.19, "layer_gap_is_direct": null, "layer_least_direct_gap_eV": 1.28, "layer_least_direct_gap_at": "a point near k = (0.29, 0.43)", "layer_band_gap_hse06_eV": 1.77, "layer_ionisation_energy_eV": 4.89, "layer_electron_affinity_eV": 3.7, "layer_magnetic_order": "antiferromagnetic", "layer_thickness_between_outermost_nuclei_Å": 9.4, "layer_strain_when_freed_percent": 0.0, "layer_spacing_in_the_crystal_Å": 12.69, "shortest_contact_between_layers_Å": 3.95}, "structure": {"free_layer": {"layer_group_in_its_standard_setting": "p2/b11", "cell": {"a": 6.555, "b": 7.579, "gamma": 90.0}, "columns": ["element", "x", "y", "height_Å", "moment_within_its_sphere_μB"], "atoms": [["Ni", 0.25, 0.3685, 0.0, -1.32], ["Ni", 0.25, 0.8685, 0.0, 1.32], ["Ni", 0.75, 0.1315, 0.0, -1.32], ["Ni", 0.75, 0.6315, 0.0, 1.32], ["Ga", 0.0826, 0.1259, -3.575, 0.0], ["Ga", 0.0826, 0.6259, -3.575, 0.0], ["Ga", 0.5826, 0.3741, -3.575, 0.0], ["Ga", 0.5826, 0.8741, -3.575, 0.0], ["Ga", 0.4174, 0.1259, 3.575, 0.0], ["Ga", 0.4174, 0.6259, 3.575, 0.0], ["Ga", 0.9174, 0.3741, 3.575, 0.0], ["Ga", 0.9174, 0.8741, 3.575, 0.0], ["Se", 0.4162, 0.1245, -4.699, 0.01], ["Se", 0.4162, 0.6245, -4.699, -0.01], ["Se", 0.9162, 0.3755, -4.699, 0.01], ["Se", 0.9162, 0.8755, -4.699, -0.01], ["Se", 0.084, 0.1207, -1.239, -0.04], ["Se", 0.084, 0.6207, -1.239, 0.04], ["Se", 0.584, 0.3793, -1.239, -0.04], ["Se", 0.584, 0.8793, -1.239, 0.04], ["Se", 0.416, 0.1207, 1.239, -0.04], ["Se", 0.416, 0.6207, 1.239, 0.04], ["Se", 0.916, 0.3793, 1.239, -0.04], ["Se", 0.916, 0.8793, 1.239, 0.04], ["Se", 0.0838, 0.1245, 4.699, 0.01], ["Se", 0.0838, 0.6245, 4.699, -0.01], ["Se", 0.5838, 0.3755, 4.699, 0.01], ["Se", 0.5838, 0.8755, 4.699, -0.01]], "relaxed_in": "r²SCAN+rVV10"}, "bulk_crystal": {"cell": {"a": 3.787, "c": 12.687}, "sites": [["Ni", "1a", 0, 0, 0], ["Ga", "2d", "1/3", "2/3", 0.2818], ["Se", "2d", "1/3", "2/3", 0.0977], ["Se", "2d", "1/3", "2/3", 0.6296]], "relaxed_in": "r²SCAN+rVV10", "starting_structure": "a calculated one, made by putting other elements into a structure from the Materials Project or the Crystallography Open Database and relaxing it with the learned potential PET-OMat"}}, "ground_state": {"method": "r²SCAN+rVV10", "program": "dft", "energy_above_hull_meV_per_atom": 0, "magnetic_order": "antiferromagnetic"}, "notes_on_the_results": {"notes": ["The layer's gap comes out indirect, with its valence top at a point near k = (0.3, 0.17) and its conduction bottom at Γ, but by under 0.1 eV, too little for the method to settle.", "In HSE06, by the DFT code, at the same positions and without spin–orbit coupling, the layer's gap is 1.77 eV. The crystal's gap in HSE06 is 1.51 eV.", "The cell given is the layer's magnetic one, with 2 times the area of its chemical cell.", "The remaining notes are on the crystal's structure and ground state.", "A non-collinear magnetic order, of which none was calculated, is likely to be lower.", "In its magnetic order, a distortion shifts atoms by up to 0.05 Å, which is averaged out in the structure that is given."]}, "run_times": {"this_property": ["r²SCAN+rVV10 single point, 9 runs (28 atoms, spin-polarised): from 28 s (12 k-points, cell with vacuum) to 44 s (60 k-points) on 16 vCPUs (AMD EPYC), summing to 5.8 min.", "r²SCAN+rVV10 relaxation in a fixed cell, 3 runs (28 atoms, 20 k-points, spin-polarised, cell with vacuum): from 27 s (2 steps) to 39 s (5 steps) on 16 vCPUs (AMD EPYC), summing to 1.7 min.", "r²SCAN+rVV10 single point with band energies, 3 runs (28 atoms, 12 k-points, spin-polarised, cell with vacuum): from 57 s (bands at 17 k-points) to 82 s (bands at 49 k-points) on 16 vCPUs, summing to 3.5 min.", "HSE06 single point with band energies, 2 runs (28 atoms, spin-polarised): 1.8 min (9 k-points, bands at 3 k-points, cell with vacuum) and 2.2 min (18 k-points, bands at 6 k-points) on 32 vCPUs (AMD EPYC).", "Together these used 5.0 vCPU-hours."]}}